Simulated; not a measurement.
{"formula": "CaLa2Ir", "space_group": "R-3m", "property": "Mössbauer parameters", "of": {"nucleus": "193Ir"}, "method": {"name": "r²SCAN", "program": "dft", "known_error": "These runs use's own PAW data, which differ from the ground state's."}, "notes": ["Spin–orbit coupling is left out, which can move the gradients at and beside Ir. In our tests it moved some heavy elements' by next to nothing, and Bi's in Bi₂Se₃ by over half."], "caution": "The crystal's structure or ground state is in some doubt; see the notes after the results.", "values": {"sites": {"Ir": {"isomer_shift_mm_per_s": 3.84, "quadrupole_splitting_mm_per_s": -0.5, "Vzz_1e21_V_per_m2": -3.23, "asymmetry": 0, "Vzz_axis": "along c"}}}, "structure": {"cell": {"a": 4.182, "c": 30.202}, "sites": [["Ca", "3a", 0, 0, 0], ["La", "6c", 0, 0, 0.2174], ["Ir", "3b", 0, 0, 0.5]], "relaxed_in": "r²SCAN", "starting_structure": "a calculated one from the Alexandria database"}, "ground_state": {"method": "r²SCAN", "program": "dft", "energy_above_hull_meV_per_atom": 35, "magnetic_order": null}, "notes_on_the_results": {"notes": ["The parameters are for atoms at rest. Velocities are for the γ ray of 73 keV. The splitting has the sign of eQVzz, for the ground level's tabulated quadrupole moment Q of +751 mb (Stone, IAEA, INDC(NDS)-0833, 2021).", "At Ir, a coarser mesh of k-points changes the quadrupole splitting by 0.03 mm/s.", "By Löwdin's projections in the DFT code, Ir's d orbitals hold 8.13 electrons, and dxy + dx²−y² − (dxz + dyz)/2 − dz² is −0.02, with z along the axis of Vzz. These counts move charge from anions to cations, so they compare only between sites with like neighbours, and to about 0.03 electron. A positive imbalance makes Vzz more positive, but uneven p orbitals, which aren't counted, often outweigh it.", "The isomer shift is against Ir metal, from the density at the nucleus by a straight line that is fitted to the measured shifts of 7 sites. So few sites make the known error itself unsure, and five of them are complex ions, which we calculated in salts of our own choice.", "The remaining notes are on the crystal's structure and ground state.", "Another structure of this formula, one from Alexandria in space group R3m, lies 8 meV per atom below the crystal."]}, "run_times": {"this_property": ["r²SCAN single point with electric field gradients (4 atoms, 7,744 k-points): 3.2 min on 4 vCPUs (Intel Xeon).", "r²SCAN single point with electric field gradients on a coarser k-mesh as a check (4 atoms, 3,267 k-points): 35 s on 4 vCPUs (Intel Xeon).", "r²SCAN single point (4 atoms, 1,728 k-points): 29 s on 4 vCPUs (AMD EPYC).", "Together these used 17 vCPU-minutes."]}}